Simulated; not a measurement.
{"formula": "Sc2(SO4)3", "space_group": "R-3c", "property": "Seebeck coefficient against doping and temperature", "of": {"carriers": "holes"}, "method": {"name": "Boltzmann equation at a constant relaxation time, on r²SCAN's bands with spin–orbit coupling", "program": "The DFT code and BoltzTraP2 26.3.1", "known_error": "In our only tests with gaps over 1 eV in r²SCAN, on three oxides and TiCoSb, whose gaps reach 2.2 eV, it fell short of all 14 measured coefficients, typically by a third."}, "notes": ["BoltzTraP2 interpolated the bands from 16 k-points that symmetry leaves distinct, and misses further points near the edges by about 7 meV.", "Each mass is that of one parabolic band with as many holes and the same conductivity or Seebeck coefficient.", "The values without an axis are for grains of all orientations side by side.", "While one sign of carrier conducts, the coefficient depends on how the relaxation time changes with energy, and not on its length. The second set of values has scattering in proportion to the density of states, which in doped crystals missed measurements by more, nearly always falling short, and sometimes had the wrong sign.", "Doping only moves the Fermi level in the static crystal's bands, which is crude at 10²¹ per cm³. Phonon drag and polarons are left out, and whether the crystal can be so doped or so heated isn't calculated.", "The remaining notes are on the crystal's structure and ground state.", "The gap in r²SCAN is typically 20 to 30% too narrow, by our tests."], "caution": "Some of these results are doubtful; see the notes after them.", "values": {"net_doping_per_cm3": [1e+18, 1e+19, 1e+20, 1e+21], "seebeck_coefficient_microvolt_per_K": {"300 K": [622, 425, 235, 89], "600 K": [745, 547, 350, 169], "900 K": [810, 611, 414, 222]}, "seebeck_coefficient_with_scattering_by_density_of_states_microvolt_per_K": {"300 K": [551, 353, 160, -5], "600 K": [665, 466, 269, 80], "900 K": [732, 533, 335, 142]}, "seebeck_coefficient_by_axis_microvolt_per_K": {"a": {"300 K": [614, 417, 226, 77], "600 K": [733, 535, 339, 157], "900 K": [799, 600, 403, 212]}, "c": {"300 K": [665, 467, 276, 129], "600 K": [784, 586, 389, 203], "900 K": [840, 642, 444, 250]}}, "conductivity_over_relaxation_time_1e18_per_ohm_m_s": {"300 K": [0.0082, 0.081, 0.74, 4.3], "600 K": [0.0034, 0.034, 0.33, 2.5], "900 K": [0.002, 0.02, 0.19, 1.7]}, "conductivity_over_relaxation_time_by_axis_1e18_per_ohm_m_s": {"a": {"300 K": [0.01, 0.1, 0.93, 4.9], "600 K": [0.0039, 0.039, 0.38, 2.8], "900 K": [0.0022, 0.022, 0.21, 1.8]}, "c": {"300 K": [0.0039, 0.039, 0.38, 2.9], "600 K": [0.0023, 0.023, 0.22, 2.0], "900 K": [0.0016, 0.016, 0.16, 1.4]}}, "fermi_level_below_the_valence_band_top_eV": {"300 K": [-0.13, -0.07, -0.01, 0.07], "600 K": [-0.35, -0.23, -0.11, 0.02], "900 K": [-0.59, -0.41, -0.23, -0.04]}, "conductivity_mass_in_electron_masses": {"300 K": [3.5, 3.5, 3.8, 6.6], "600 K": [8.4, 8.4, 8.7, 11], "900 K": [14, 14, 14, 16]}, "seebeck_mass_in_electron_masses": {"300 K": [2.7, 2.7, 2.8, 3.1], "600 K": [3.5, 3.5, 3.5, 3.6], "900 K": [3.9, 3.9, 3.9, 3.9]}, "highest_power_factor_over_relaxation_time_1e10_W_per_m_K2_s": {"300 K": 4.6, "600 K": 7.3, "900 K": 8.5}, "doping_at_that_power_factor_per_cm3": {"300 K": 3e+20, "600 K": 8e+20, "900 K": 1e+21}, "seebeck_coefficient_at_that_power_factor_microvolt_per_K": {"300 K": 167, "600 K": 182, "900 K": 222}, "gap_of_these_bands_eV": 5.06}, "structure": {"cell": {"a": 8.791, "c": 22.628}, "sites": [["Sc", "12c", 0, 0, 0.1438], ["S", "18e", 0.2865, 0, 0.25], ["O", "36f", 0.0284, 0.206, 0.9084], ["O", "36f", 0.0286, 0.2055, 0.1974]], "relaxed_in": "r²SCAN", "starting_structure": "a measured one from the Crystallography Open Database"}, "ground_state": {"method": "r²SCAN", "program": "dft", "energy_above_hull_meV_per_atom": 0, "magnetic_order": "none"}, "notes_on_the_results": {"notes": ["The bands have a gap of 5.06 eV, against a gap of 5.06 eV without spin–orbit coupling.", "Within 0.3 eV of their top, the valence bands have maxima at Γ (one valley), at Γ (one valley, 0.10 eV lower), at Γ (one valley, 0.13 eV lower), at the zone-boundary point k = (0, 0, 1.5) (one valley, 0.14 eV lower) and further off at other points. Here k is in the reciprocal axes of the conventional cell. Valleys with a barrier of under 15 meV between them count as one.", "The highest power factor is sought among the dopings of 10¹⁷ to 10²¹ per cm³ that give the coefficient the carriers' own sign, and leave the Fermi level within 0.5 eV of the gap. At 900 K it is still rising at one of those limits."]}, "run_times": {"this_property": ["r²SCAN+SOC single point with band energies, 2 runs (34 atoms, 25 k-points): 25 s (bands at 16 k-points) and 48 s (bands at 36 k-points) on 16 vCPUs (AMD EPYC).", "BoltzTraP2, band interpolation and Boltzmann transport (34 atoms, 30 bands, 16 irreducible k-points): 6 s on 4 vCPUs (AMD EPYC).", "BoltzTraP2, band interpolation and search for valleys (34 atoms, 30 bands, 16 irreducible k-points): 2 s on 4 vCPUs (AMD EPYC).", "Together these used 20 vCPU-minutes."]}}